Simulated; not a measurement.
{"formula": "Sr4CrN4", "space_group": "Pnma", "property": "electric field gradients and quadrupole couplings", "method": {"name": "r²SCAN", "program": "dft", "known_error": "In our tests on 74 crystals, 83 quadrupole couplings of various elements lay typically 10% from the measured ones, and within 25% four times in five, though small ones can be far off."}, "notes": ["The gradients are for atoms at rest. Vzz is the tensor's principal value of largest size. A coupling is the size of eQVzz/h, for the isotope's tabulated quadrupole moment Q (Stone, IAEA, INDC(NDS)-0833, 2021). A site's number counts its element's sites in the structure's order.", "The remaining notes are on the crystal's structure and ground state.", "The gap in r²SCAN is typically 20 to 30% too narrow, by our tests."], "values": {"sites": {"Sr1": {"Vzz_1e21_V_per_m2": -12.4, "asymmetry": 0.64, "isotope": "87Sr", "quadrupole_coupling_size_MHz": 91.5, "highest_NQR_line_MHz": 14.7}, "Sr2": {"Vzz_1e21_V_per_m2": 7.21, "asymmetry": 0.45, "isotope": "87Sr", "quadrupole_coupling_size_MHz": 53.2, "highest_NQR_line_MHz": 8.72}, "Sr3": {"Vzz_1e21_V_per_m2": 7.63, "asymmetry": 0.43, "isotope": "87Sr", "quadrupole_coupling_size_MHz": 56.2, "highest_NQR_line_MHz": 9.23}, "Sr4": {"Vzz_1e21_V_per_m2": 12.7, "asymmetry": 0.66, "isotope": "87Sr", "quadrupole_coupling_size_MHz": 93.3, "highest_NQR_line_MHz": 15.0}, "Cr": {"Vzz_1e21_V_per_m2": 12.6, "asymmetry": 0.3, "isotope": "53Cr", "quadrupole_coupling_size_MHz": 45.7, "highest_NQR_line_MHz": 23.2}, "N1": {"Vzz_1e21_V_per_m2": 3.57, "asymmetry": 0.34, "Vzz_axis": "at 55° to its shortest bond (to Sr)", "isotope": "14N", "quadrupole_coupling_size_MHz": 1.76, "highest_NQR_line_MHz": 1.47}, "N2": {"Vzz_1e21_V_per_m2": 3.81, "asymmetry": 0.78, "Vzz_axis": "along b", "isotope": "14N", "quadrupole_coupling_size_MHz": 1.88, "highest_NQR_line_MHz": 1.78}, "N3": {"Vzz_1e21_V_per_m2": 4.07, "asymmetry": 0.15, "Vzz_axis": "along b", "isotope": "14N", "quadrupole_coupling_size_MHz": 2.01, "highest_NQR_line_MHz": 1.58}, "N4": {"Vzz_1e21_V_per_m2": 4.66, "asymmetry": 0.19, "Vzz_axis": "along b", "isotope": "14N", "quadrupole_coupling_size_MHz": 2.3, "highest_NQR_line_MHz": 1.83}}}, "structure": {"cell": {"a": 11.714, "b": 5.232, "c": 11.58}, "sites": [["Sr", "4c", 0.0544, 0.25, 0.1112], ["Sr", "4c", 0.2244, 0.25, 0.4774], ["Sr", "4c", 0.3639, 0.25, 0.1641], ["Sr", "4c", 0.4101, 0.25, 0.8159], ["Cr", "4c", 0.1354, 0.25, 0.8534], ["N", "4c", 0.0698, 0.25, 0.3335], ["N", "4c", 0.1726, 0.25, 0.7098], ["N", "4c", 0.2331, 0.25, 0.9667], ["N", "4c", 0.4959, 0.25, 0.6094]], "relaxed_in": "r²SCAN", "starting_structure": "a calculated one from the Materials Project"}, "ground_state": {"method": "r²SCAN", "program": "dft", "energy_above_hull_meV_per_atom": 78, "magnetic_order": "none"}, "notes_on_the_results": {"notes": ["By Löwdin's projections, N2's p orbital along the axis of Vzz holds 1.27 electrons, and the two across it 1.41 each on average; N3's p orbital along the axis of Vzz holds 1.28 electrons, and the two across it 1.43 each on average; N4's p orbital along the axis of Vzz holds 1.24 electrons, and the two across it 1.41 each on average. These counts move charge from anions to cations, so they compare only between sites with like neighbours, and to about 0.03 electron. In our tests an imbalance of under 0.2 electron followed the gradient poorly."]}, "run_times": {"this_property": ["r²SCAN single point with electric field gradients (36 atoms, 72 k-points): 21 s on 16 vCPUs (Intel Xeon).", "r²SCAN single point (36 atoms, 72 k-points): 31 s on 16 vCPUs (AMD EPYC).", "Together these used 14 vCPU-minutes."]}}